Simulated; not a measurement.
{"series": "on several surfaces: first SiH₂(NMe₂)₂ binds at X–H and loses NMe₂ as HNMe₂; and in this step H₂O replaces the grafted group's NMe₂ with OH, releasing HNMe₂", "what_changes": "the surface", "about": "These values are gathered from the members' own records, and the series may have further members that aren't given here. A pair of members is compared in the methods that have both. The methods disagree on it if two put it in opposite orders, each by more than any stated margin, and it's otherwise too close to tell if one is within that margin. Signs are counted likewise. A percentage is null where the mean size is within the margin. Agreement between methods doesn't show that they're right.", "quantities": [{"quantity": "the barrier from the lowest earlier minimum on the surface to the saddle, in eV", "methods_and_checks": ["Plane-wave PAW DFT on slabs in VASP 6.6.1, with no zero-point terms. A learned potential proposed the structures, r²SCAN+rVV10 converged them, and any other method is a single point on those. This sort of step missed our check against measurements. Against 4 measured apparent activation energies, of silanes with silica's OH and of water with Al–CH₃, with zero-point terms added, r²SCAN+rVV10 was off by 0.27 eV on average (31% of their mean size), and too low in 2. On the same structures the error was 0.26 eV (30%) in HSE06-D3(BJ), 0.28 eV (33%) in rev-vdW-DF2, 0.48 eV (56%) in RPBE. Of 5 differences over 0.3 eV between those cases, r²SCAN+rVV10 had the right sign in 3, and was off by 0.45 eV (55%) on average. One reference was measured in supercritical CO₂, and one is our slope through two measured rates. No barrier of a metal precursor, or on a nitride, was checked. As a rough test of energies, one molecule's ligand exchanges in r²SCAN+rVV10 released this share of a whole cycle's measured heat, which includes the film's condensation: 72% for Al₂O₃. These checks, and any counts of repeated searches, are from calculations in our DFT code, another code. On our DFT code's structures for 81 cases, VASP's barriers and energies differed from that code's by a mean 0.016 eV in r²SCAN+rVV10 (1.4% of their mean size), by 0.009 eV or less in HSE06-D3(BJ) and RPBE (under 1%), and by 0.031 eV in rev-vdW-DF2 (3%). In the 38 quickest of 64 cases that were repeated whole, r²SCAN+rVV10's values differed by a median 0.013 eV (1%). But three of those searches ended with another path or site, and had values up to fourfold, or 1.5 eV, apart. RPBE has no dispersion term, so can put a state that dispersion binds, as it does a large adsorbed molecule, far too high. The methods' agreement is therefore also counted without it. A value “on a cluster” is a hybrid's on the slab, corrected to the named method on a cluster that is cut from it, and so isn't independent of that hybrid's."], "members": [{"member": "amorphous SiO₂ with 4.1 OH per nm²", "note": "It lies at whichever site of one amorphous patch its own search chose, so a difference from another member can be that of their sites.", "r²SCAN+rVV10": 0.3, "CCSD(T) on a cluster": 0.4, "HSE06-D3(BJ)": 0.43, "rev-vdW-DF2": 0.32, "RPBE": 0.38, "ωB97M-V on a cluster": 0.39}, {"member": "α-cristobalite SiO₂(101) with 4.9 single silanols per nm²", "r²SCAN+rVV10": 0.55, "CCSD(T) on a cluster": 0.75, "HSE06-D3(BJ)": 0.69, "rev-vdW-DF2": 0.55, "RPBE": 0.82, "ωB97M-V on a cluster": 0.71}], "agreement": {"margin": 0.03, "all methods but CCSD(T) on a cluster and RPBE and ωB97M-V on a cluster": {"on_each_member's_sign": {"agree": 2, "disagree": 0}, "on_each_pair's_order": {"agree": 1, "disagree": 0}}, "all methods": {"on_each_member's_sign": {"agree": 2, "disagree": 0}, "on_each_pair's_order": {"agree": 1, "disagree": 0}}, "HSE06-D3(BJ) against r²SCAN+rVV10": {"on_each_member's_sign": {"agree": 2, "disagree": 0}, "on_each_pair's_order": {"agree": 1, "disagree": 0}, "mean_difference": 0.135, "mean_absolute_difference_as_percent_of_the_mean_size": 31.8, "mean_absolute_difference_in_changes_between_members_as_percent_of_their_mean_size": 4.0}, "rev-vdW-DF2 against r²SCAN+rVV10": {"on_each_member's_sign": {"agree": 2, "disagree": 0}, "on_each_pair's_order": {"agree": 1, "disagree": 0}, "mean_difference": 0.01, "mean_absolute_difference_as_percent_of_the_mean_size": 2.4, "mean_absolute_difference_in_changes_between_members_as_percent_of_their_mean_size": 8.0}, "CCSD(T) on a cluster against r²SCAN+rVV10": {"on_each_member's_sign": {"agree": 2, "disagree": 0}, "on_each_pair's_order": {"agree": 1, "disagree": 0}, "mean_difference": 0.15, "mean_absolute_difference_as_percent_of_the_mean_size": 35.3, "mean_absolute_difference_in_changes_between_members_as_percent_of_their_mean_size": 40.0}, "RPBE against r²SCAN+rVV10": {"on_each_member's_sign": {"agree": 2, "disagree": 0}, "on_each_pair's_order": {"agree": 1, "disagree": 0}, "mean_difference": 0.175, "mean_absolute_difference_as_percent_of_the_mean_size": 41.2, "mean_absolute_difference_in_changes_between_members_as_percent_of_their_mean_size": 76.0}, "ωB97M-V on a cluster against r²SCAN+rVV10": {"on_each_member's_sign": {"agree": 2, "disagree": 0}, "on_each_pair's_order": {"agree": 1, "disagree": 0}, "mean_difference": 0.125, "mean_absolute_difference_as_percent_of_the_mean_size": 29.4, "mean_absolute_difference_in_changes_between_members_as_percent_of_their_mean_size": 28.0}}}, {"quantity": "the largest rise on the whole way from the reactants to the products, any desorption included, in eV", "methods_and_checks": ["Plane-wave PAW DFT on slabs in VASP 6.6.1, with no zero-point terms. A learned potential proposed the structures, r²SCAN+rVV10 converged them, and any other method is a single point on those. This sort of step missed our check against measurements. Against 4 measured apparent activation energies, of silanes with silica's OH and of water with Al–CH₃, with zero-point terms added, r²SCAN+rVV10 was off by 0.27 eV on average (31% of their mean size), and too low in 2. On the same structures the error was 0.26 eV (30%) in HSE06-D3(BJ), 0.28 eV (33%) in rev-vdW-DF2, 0.48 eV (56%) in RPBE. Of 5 differences over 0.3 eV between those cases, r²SCAN+rVV10 had the right sign in 3, and was off by 0.45 eV (55%) on average. One reference was measured in supercritical CO₂, and one is our slope through two measured rates. No barrier of a metal precursor, or on a nitride, was checked. As a rough test of energies, one molecule's ligand exchanges in r²SCAN+rVV10 released this share of a whole cycle's measured heat, which includes the film's condensation: 72% for Al₂O₃. These checks, and any counts of repeated searches, are from calculations in our DFT code, another code. On our DFT code's structures for 81 cases, VASP's barriers and energies differed from that code's by a mean 0.016 eV in r²SCAN+rVV10 (1.4% of their mean size), by 0.009 eV or less in HSE06-D3(BJ) and RPBE (under 1%), and by 0.031 eV in rev-vdW-DF2 (3%). In the 38 quickest of 64 cases that were repeated whole, r²SCAN+rVV10's values differed by a median 0.013 eV (1%). But three of those searches ended with another path or site, and had values up to fourfold, or 1.5 eV, apart. RPBE has no dispersion term, so can put a state that dispersion binds, as it does a large adsorbed molecule, far too high. The methods' agreement is therefore also counted without it. A value “on a cluster” is a hybrid's on the slab, corrected to the named method on a cluster that is cut from it, and so isn't independent of that hybrid's."], "members": [{"member": "amorphous SiO₂ with 4.1 OH per nm²", "note": "It lies at whichever site of one amorphous patch its own search chose, so a difference from another member can be that of their sites.", "r²SCAN+rVV10": 0.57, "CCSD(T) on a cluster": 0.54, "HSE06-D3(BJ)": 0.52, "rev-vdW-DF2": 0.5, "RPBE": 0.38, "ωB97M-V on a cluster": 0.55}, {"member": "α-cristobalite SiO₂(101) with 4.9 single silanols per nm²", "r²SCAN+rVV10": 0.72, "CCSD(T) on a cluster": 0.75, "HSE06-D3(BJ)": 0.69, "rev-vdW-DF2": 0.66, "RPBE": 0.82, "ωB97M-V on a cluster": 0.71}], "agreement": {"margin": 0.03, "all methods but CCSD(T) on a cluster and RPBE and ωB97M-V on a cluster": {"on_each_member's_sign": {"agree": 2, "disagree": 0}, "on_each_pair's_order": {"agree": 1, "disagree": 0}}, "all methods": {"on_each_member's_sign": {"agree": 2, "disagree": 0}, "on_each_pair's_order": {"agree": 1, "disagree": 0}}, "HSE06-D3(BJ) against r²SCAN+rVV10": {"on_each_member's_sign": {"agree": 2, "disagree": 0}, "on_each_pair's_order": {"agree": 1, "disagree": 0}, "mean_difference": -0.04, "mean_absolute_difference_as_percent_of_the_mean_size": 6.2, "mean_absolute_difference_in_changes_between_members_as_percent_of_their_mean_size": 13.3}, "rev-vdW-DF2 against r²SCAN+rVV10": {"on_each_member's_sign": {"agree": 2, "disagree": 0}, "on_each_pair's_order": {"agree": 1, "disagree": 0}, "mean_difference": -0.065, "mean_absolute_difference_as_percent_of_the_mean_size": 10.1, "mean_absolute_difference_in_changes_between_members_as_percent_of_their_mean_size": 6.7}, "CCSD(T) on a cluster against r²SCAN+rVV10": {"on_each_member's_sign": {"agree": 2, "disagree": 0}, "on_each_pair's_order": {"agree": 1, "disagree": 0}, "mean_difference": 0.0, "mean_absolute_difference_as_percent_of_the_mean_size": 4.7, "mean_absolute_difference_in_changes_between_members_as_percent_of_their_mean_size": 40.0}, "RPBE against r²SCAN+rVV10": {"on_each_member's_sign": {"agree": 2, "disagree": 0}, "on_each_pair's_order": {"agree": 1, "disagree": 0}, "mean_difference": -0.045, "mean_absolute_difference_as_percent_of_the_mean_size": 22.5, "mean_absolute_difference_in_changes_between_members_as_percent_of_their_mean_size": 193.3}, "ωB97M-V on a cluster against r²SCAN+rVV10": {"on_each_member's_sign": {"agree": 2, "disagree": 0}, "on_each_pair's_order": {"agree": 1, "disagree": 0}, "mean_difference": -0.015, "mean_absolute_difference_as_percent_of_the_mean_size": 2.3, "mean_absolute_difference_in_changes_between_members_as_percent_of_their_mean_size": 6.7}}}, {"quantity": "the saddle's energy from the gas, in eV", "methods_and_checks": ["Plane-wave PAW DFT on slabs in VASP 6.6.1, with no zero-point terms. A learned potential proposed the structures, r²SCAN+rVV10 converged them, and any other method is a single point on those. This sort of step missed our check against measurements. Against 4 measured apparent activation energies, of silanes with silica's OH and of water with Al–CH₃, with zero-point terms added, r²SCAN+rVV10 was off by 0.27 eV on average (31% of their mean size), and too low in 2. On the same structures the error was 0.26 eV (30%) in HSE06-D3(BJ), 0.28 eV (33%) in rev-vdW-DF2, 0.48 eV (56%) in RPBE. Of 5 differences over 0.3 eV between those cases, r²SCAN+rVV10 had the right sign in 3, and was off by 0.45 eV (55%) on average. One reference was measured in supercritical CO₂, and one is our slope through two measured rates. No barrier of a metal precursor, or on a nitride, was checked. As a rough test of energies, one molecule's ligand exchanges in r²SCAN+rVV10 released this share of a whole cycle's measured heat, which includes the film's condensation: 72% for Al₂O₃. These checks, and any counts of repeated searches, are from calculations in our DFT code, another code. On our DFT code's structures for 81 cases, VASP's barriers and energies differed from that code's by a mean 0.016 eV in r²SCAN+rVV10 (1.4% of their mean size), by 0.009 eV or less in HSE06-D3(BJ) and RPBE (under 1%), and by 0.031 eV in rev-vdW-DF2 (3%). In the 38 quickest of 64 cases that were repeated whole, r²SCAN+rVV10's values differed by a median 0.013 eV (1%). But three of those searches ended with another path or site, and had values up to fourfold, or 1.5 eV, apart. RPBE has no dispersion term, so can put a state that dispersion binds, as it does a large adsorbed molecule, far too high. The methods' agreement is therefore also counted without it. A value “on a cluster” is a hybrid's on the slab, corrected to the named method on a cluster that is cut from it, and so isn't independent of that hybrid's."], "members": [{"member": "amorphous SiO₂ with 4.1 OH per nm²", "note": "It lies at whichever site of one amorphous patch its own search chose, so a difference from another member can be that of their sites.", "r²SCAN+rVV10": -0.26, "CCSD(T) on a cluster": -0.11, "HSE06-D3(BJ)": -0.12, "rev-vdW-DF2": -0.19, "RPBE": 0.22, "ωB97M-V on a cluster": -0.14}, {"member": "α-cristobalite SiO₂(101) with 4.9 single silanols per nm²", "r²SCAN+rVV10": -0.16, "CCSD(T) on a cluster": 0.06, "HSE06-D3(BJ)": -0.01, "rev-vdW-DF2": -0.1, "RPBE": 0.45, "ωB97M-V on a cluster": 0.01}], "agreement": {"margin": 0.03, "all methods but CCSD(T) on a cluster and RPBE and ωB97M-V on a cluster": {"on_each_member's_sign": {"agree": 1, "disagree": 0, "too_close_to_tell": 1}, "on_each_pair's_order": {"agree": 1, "disagree": 0}}, "all methods": {"on_each_member's_sign": {"agree": 0, "disagree": 2}, "on_each_pair's_order": {"agree": 1, "disagree": 0}}, "HSE06-D3(BJ) against r²SCAN+rVV10": {"on_each_member's_sign": {"agree": 1, "disagree": 0, "too_close_to_tell": 1}, "on_each_pair's_order": {"agree": 1, "disagree": 0}, "mean_difference": 0.145, "mean_absolute_difference_as_percent_of_the_mean_size": 69.0, "mean_absolute_difference_in_changes_between_members_as_percent_of_their_mean_size": 10.0}, "rev-vdW-DF2 against r²SCAN+rVV10": {"on_each_member's_sign": {"agree": 2, "disagree": 0}, "on_each_pair's_order": {"agree": 1, "disagree": 0}, "mean_difference": 0.065, "mean_absolute_difference_as_percent_of_the_mean_size": 31.0, "mean_absolute_difference_in_changes_between_members_as_percent_of_their_mean_size": 10.0}, "CCSD(T) on a cluster against r²SCAN+rVV10": {"on_each_member's_sign": {"agree": 1, "disagree": 1}, "on_each_pair's_order": {"agree": 1, "disagree": 0}, "mean_difference": 0.185, "mean_absolute_difference_as_percent_of_the_mean_size": 88.1, "mean_absolute_difference_in_changes_between_members_as_percent_of_their_mean_size": 70.0}, "RPBE against r²SCAN+rVV10": {"on_each_member's_sign": {"agree": 0, "disagree": 2}, "on_each_pair's_order": {"agree": 1, "disagree": 0}, "mean_difference": 0.545, "mean_absolute_difference_as_percent_of_the_mean_size": 259.5, "mean_absolute_difference_in_changes_between_members_as_percent_of_their_mean_size": 130.0}, "ωB97M-V on a cluster against r²SCAN+rVV10": {"on_each_member's_sign": {"agree": 1, "disagree": 0, "too_close_to_tell": 1}, "on_each_pair's_order": {"agree": 1, "disagree": 0}, "mean_difference": 0.145, "mean_absolute_difference_as_percent_of_the_mean_size": 69.0, "mean_absolute_difference_in_changes_between_members_as_percent_of_their_mean_size": 50.0}}}, {"quantity": "the adsorption energy, in eV", "methods_and_checks": ["Plane-wave PAW DFT on slabs in VASP 6.6.1, with no zero-point terms. A learned potential proposed the structures, r²SCAN+rVV10 converged them, and any other method is a single point on those. This sort of step missed our check against measurements. Against 4 measured apparent activation energies, of silanes with silica's OH and of water with Al–CH₃, with zero-point terms added, r²SCAN+rVV10 was off by 0.27 eV on average (31% of their mean size), and too low in 2. On the same structures the error was 0.26 eV (30%) in HSE06-D3(BJ), 0.28 eV (33%) in rev-vdW-DF2, 0.48 eV (56%) in RPBE. Of 5 differences over 0.3 eV between those cases, r²SCAN+rVV10 had the right sign in 3, and was off by 0.45 eV (55%) on average. One reference was measured in supercritical CO₂, and one is our slope through two measured rates. No barrier of a metal precursor, or on a nitride, was checked. As a rough test of energies, one molecule's ligand exchanges in r²SCAN+rVV10 released this share of a whole cycle's measured heat, which includes the film's condensation: 72% for Al₂O₃. These checks, and any counts of repeated searches, are from calculations in our DFT code, another code. On our DFT code's structures for 81 cases, VASP's barriers and energies differed from that code's by a mean 0.016 eV in r²SCAN+rVV10 (1.4% of their mean size), by 0.009 eV or less in HSE06-D3(BJ) and RPBE (under 1%), and by 0.031 eV in rev-vdW-DF2 (3%). In the 38 quickest of 64 cases that were repeated whole, r²SCAN+rVV10's values differed by a median 0.013 eV (1%). But three of those searches ended with another path or site, and had values up to fourfold, or 1.5 eV, apart. RPBE has no dispersion term, so can put a state that dispersion binds, as it does a large adsorbed molecule, far too high. The methods' agreement is therefore also counted without it. A value “on a cluster” is a hybrid's on the slab, corrected to the named method on a cluster that is cut from it, and so isn't independent of that hybrid's."], "members": [{"member": "amorphous SiO₂ with 4.1 OH per nm²", "note": "It lies at whichever site of one amorphous patch its own search chose, so a difference from another member can be that of their sites.", "r²SCAN+rVV10": -0.56, "CCSD(T) on a cluster": -0.51, "HSE06-D3(BJ)": -0.55, "rev-vdW-DF2": -0.5, "RPBE": -0.16, "ωB97M-V on a cluster": -0.53}, {"member": "α-cristobalite SiO₂(101) with 4.9 single silanols per nm²", "r²SCAN+rVV10": -0.71, "CCSD(T) on a cluster": -0.69, "HSE06-D3(BJ)": -0.69, "rev-vdW-DF2": -0.65, "RPBE": -0.37, "ωB97M-V on a cluster": -0.69}], "agreement": {"margin": 0.03, "all methods but CCSD(T) on a cluster and RPBE and ωB97M-V on a cluster": {"on_each_member's_sign": {"agree": 2, "disagree": 0}, "on_each_pair's_order": {"agree": 1, "disagree": 0}}, "all methods": {"on_each_member's_sign": {"agree": 2, "disagree": 0}, "on_each_pair's_order": {"agree": 1, "disagree": 0}}, "HSE06-D3(BJ) against r²SCAN+rVV10": {"on_each_member's_sign": {"agree": 2, "disagree": 0}, "on_each_pair's_order": {"agree": 1, "disagree": 0}, "mean_difference": 0.015, "mean_absolute_difference_as_percent_of_the_mean_size": 2.4, "mean_absolute_difference_in_changes_between_members_as_percent_of_their_mean_size": 6.7}, "rev-vdW-DF2 against r²SCAN+rVV10": {"on_each_member's_sign": {"agree": 2, "disagree": 0}, "on_each_pair's_order": {"agree": 1, "disagree": 0}, "mean_difference": 0.06, "mean_absolute_difference_as_percent_of_the_mean_size": 9.4, "mean_absolute_difference_in_changes_between_members_as_percent_of_their_mean_size": 0.0}, "CCSD(T) on a cluster against r²SCAN+rVV10": {"on_each_member's_sign": {"agree": 2, "disagree": 0}, "on_each_pair's_order": {"agree": 1, "disagree": 0}, "mean_difference": 0.035, "mean_absolute_difference_as_percent_of_the_mean_size": 5.5, "mean_absolute_difference_in_changes_between_members_as_percent_of_their_mean_size": 20.0}, "RPBE against r²SCAN+rVV10": {"on_each_member's_sign": {"agree": 2, "disagree": 0}, "on_each_pair's_order": {"agree": 1, "disagree": 0}, "mean_difference": 0.37, "mean_absolute_difference_as_percent_of_the_mean_size": 58.3, "mean_absolute_difference_in_changes_between_members_as_percent_of_their_mean_size": 40.0}, "ωB97M-V on a cluster against r²SCAN+rVV10": {"on_each_member's_sign": {"agree": 2, "disagree": 0}, "on_each_pair's_order": {"agree": 1, "disagree": 0}, "mean_difference": 0.025, "mean_absolute_difference_as_percent_of_the_mean_size": 3.9, "mean_absolute_difference_in_changes_between_members_as_percent_of_their_mean_size": 6.7}}}, {"quantity": "the reaction energy, in eV", "methods_and_checks": ["Plane-wave PAW DFT on slabs in VASP 6.6.1, with no zero-point terms. A learned potential proposed the structures, r²SCAN+rVV10 converged them, and any other method is a single point on those. This sort of step missed our check against measurements. Against 4 measured apparent activation energies, of silanes with silica's OH and of water with Al–CH₃, with zero-point terms added, r²SCAN+rVV10 was off by 0.27 eV on average (31% of their mean size), and too low in 2. On the same structures the error was 0.26 eV (30%) in HSE06-D3(BJ), 0.28 eV (33%) in rev-vdW-DF2, 0.48 eV (56%) in RPBE. Of 5 differences over 0.3 eV between those cases, r²SCAN+rVV10 had the right sign in 3, and was off by 0.45 eV (55%) on average. One reference was measured in supercritical CO₂, and one is our slope through two measured rates. No barrier of a metal precursor, or on a nitride, was checked. As a rough test of energies, one molecule's ligand exchanges in r²SCAN+rVV10 released this share of a whole cycle's measured heat, which includes the film's condensation: 72% for Al₂O₃. These checks, and any counts of repeated searches, are from calculations in our DFT code, another code. On our DFT code's structures for 81 cases, VASP's barriers and energies differed from that code's by a mean 0.016 eV in r²SCAN+rVV10 (1.4% of their mean size), by 0.009 eV or less in HSE06-D3(BJ) and RPBE (under 1%), and by 0.031 eV in rev-vdW-DF2 (3%). In the 38 quickest of 64 cases that were repeated whole, r²SCAN+rVV10's values differed by a median 0.013 eV (1%). But three of those searches ended with another path or site, and had values up to fourfold, or 1.5 eV, apart. RPBE has no dispersion term, so can put a state that dispersion binds, as it does a large adsorbed molecule, far too high. The methods' agreement is therefore also counted without it. A value “on a cluster” is a hybrid's on the slab, corrected to the named method on a cluster that is cut from it, and so isn't independent of that hybrid's."], "members": [{"member": "amorphous SiO₂ with 4.1 OH per nm²", "note": "It lies at whichever site of one amorphous patch its own search chose, so a difference from another member can be that of their sites.", "r²SCAN+rVV10": -0.33, "CCSD(T) on a cluster": -0.31, "HSE06-D3(BJ)": -0.28, "rev-vdW-DF2": -0.24, "RPBE": -0.59, "ωB97M-V on a cluster": -0.32}, {"member": "α-cristobalite SiO₂(101) with 4.9 single silanols per nm²", "r²SCAN+rVV10": -0.47, "HSE06-D3(BJ)": -0.42, "rev-vdW-DF2": -0.38, "RPBE": -0.67}], "agreement": {"margin": 0.03, "all methods but CCSD(T) on a cluster and RPBE and ωB97M-V on a cluster": {"on_each_member's_sign": {"agree": 2, "disagree": 0}, "on_each_pair's_order": {"agree": 1, "disagree": 0}}, "all methods": {"on_each_member's_sign": {"agree": 2, "disagree": 0}, "on_each_pair's_order": {"agree": 1, "disagree": 0}}, "HSE06-D3(BJ) against r²SCAN+rVV10": {"on_each_member's_sign": {"agree": 2, "disagree": 0}, "on_each_pair's_order": {"agree": 1, "disagree": 0}, "mean_difference": 0.05, "mean_absolute_difference_as_percent_of_the_mean_size": 12.5, "mean_absolute_difference_in_changes_between_members_as_percent_of_their_mean_size": 0.0}, "rev-vdW-DF2 against r²SCAN+rVV10": {"on_each_member's_sign": {"agree": 2, "disagree": 0}, "on_each_pair's_order": {"agree": 1, "disagree": 0}, "mean_difference": 0.09, "mean_absolute_difference_as_percent_of_the_mean_size": 22.5, "mean_absolute_difference_in_changes_between_members_as_percent_of_their_mean_size": 0.0}, "RPBE against r²SCAN+rVV10": {"on_each_member's_sign": {"agree": 2, "disagree": 0}, "on_each_pair's_order": {"agree": 1, "disagree": 0}, "mean_difference": -0.23, "mean_absolute_difference_as_percent_of_the_mean_size": 57.5, "mean_absolute_difference_in_changes_between_members_as_percent_of_their_mean_size": 42.9}}}]}